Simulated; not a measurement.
{"material": "TaPd₃ on Ge(001)", "family": "metallic compounds on silicon and germanium", "design": {"semiconductor": "Ge", "face": "(001)", "contact": "TaPd3"}, "name": "TaPd₃ on Ge(001)", "semiconductor": "Ge", "semiconductor_face": "(001)", "contact": "TaPd3", "contact_structure": "relaxed from COD 1523443", "contact_space_group": "I4/mmm", "spin": "none, so any magnetic order is left out", "terminating_element": null, "segregated_element": null, "method": "Periodic cells of alternating semiconductor and contact, each with two interfaces and its own orientation of the contact, which takes the strain. The learned potential PET-MAD chose each cell's endings and arrangement. Our DFT code then relaxed all but the semiconductor's middle in r²SCAN (PAW, 480 eV). A barrier joins r²SCAN's Fermi level to the bulk's HSE06 band edges through the electrostatic potential in that middle, with spin–orbit coupling in the valence edge. It and the interface energy are means of the cell's two interfaces. The interface energy is against the bulk semiconductor and the strained contact, whose strain energy is the learned potential's, at the chemical potentials given, and against the pure element for any added atoms. A relaxation has settled once its forces are under 0.12 eV/Å and the next step promises under 0.03 eV, or once they are under 0.35 eV/Å and two steps have gained under 0.03 eV.", "check_against_measurements": {"summary": "This method failed its comparison with measurements on such contacts. Against published barriers of 12 compound contacts on Si and Ge, half of them sputtered nitrides and most with one reading, it was 0.30 eV off (root mean square). The difference between two contacts was 0.36 eV off, which is worse than the 0.26 eV of predicting none, and had the right sign in only 7 of 18 pairs that differ by 0.2 eV or more. Three of the nitrides, including the worst miss, had an amorphous layer at the interface, which the calculation lacks, but it fails without them too. SiGe and interface energies are unchecked. So these values are this method's, and aren't known to be a real contact's.", "properties": {}}, "known_limit": "In the comparison with measurements, six of the seven contacts on Ge whose electron barriers were calculated under 0.35 eV measure 0.49 to 0.60 eV. So a low calculated electron barrier on Ge, or a high one for holes, is probably not a real contact's.", "notes": ["every interface is clean and at 0 K; the search lets the outer 3 to 4 Å of each crystal mix, which for a reactive metal can take up most or all of the contact, as that may be only 11 Å thick", "the search is short and can miss the lowest arrangement, and the barriers have no image lowering or band bending", "the k-mesh is shifted to leave out the zone's centre, so states at a band's very edge aren't sampled; a negative barrier means that the Fermi level lies in the band, and its size is rough", "VASP supplied the band edges' small steps from the k-mesh to the true extrema, and the spin–orbit shift"], "caution": "Some of these results are doubtful; see the notes after them.", "electron_barrier_eV": 0.55, "hole_barrier_eV": 0.1, "hse06_band_gap_eV": 0.65, "interface_energy_J_per_m2": 0.34, "values_are": "means over the cells", "cells_without_a_result": 0, "barrier_standard_error_eV": 0.07, "barrier_standard_error_is": "from these cells' scatter", "chemical_potentials_against_the_elements_eV": {"Ge": 0.0, "Ta": -0.98, "Pd": -0.33}, "cells": [{"contact_face": "(100)", "contact_strains_percent": [3.0, 0.2], "area_angstrom2": 64.4, "formula": "Ge68Pd44Ta11", "electron_barrier_eV": 0.6, "hole_barrier_eV": 0.05, "interface_energy_J_per_m2": 0.29, "rough_electron_barriers_at_the_semiconductors_upper_and_lower_faces_from_the_field_in_its_middle_eV": [0.41, 0.79], "k_mesh": [4, 4, 1], "largest_force_eV_per_angstrom": 0.108, "relaxation_settled": true, "thickest_mixed_layer_angstrom": 2.3, "contact_atoms": 55, "contact_atoms_over_3.6_angstrom_from_the_semiconductors": 28, "structure_from_the_learned_potential": {"lattice_angstrom": [[8.027, 0.0, 0.0], [0.0, 8.027, 0.0], [2.002, 1.903, 37.085]], "species": ["Ta", "Pd", "Pd", "Pd", "Pd", "Pd", "Ta", "Pd", "Ge", "Ge", "Ge", "Ge", "Pd", "Pd", "Pd", "Pd", "Pd", "Pd", "Pd", "Ge", "Ge", "Ge", "Ge", "Ge", "Ge", "Ge", "Ge", "Ge", "Ge", "Ge", "Ge", "Ge", "Ge", "Ge", "Ge", "Ge", "Ge", "Ge", "Ge", "Ge", "Ge", "Ge", "Ge", "Ge", "Ge", "Ge", "Ge", "Ge", "Ge", "Ge", "Ge", "Ge", "Ge", "Ge", "Ge", "Ge", "Ge", "Ge", "Ge", "Ge", "Ge", "Ge", "Ge", "Ge", "Ge", "Ge", "Ge", "Ge", "Ge", "Ge", "Ge", "Ge", "Ge", "Ge", "Ge", "Ge", "Ge", "Ge", "Ge", "Ge", "Ge", "Ge", "Ge", "Pd", "Pd", "Pd", "Pd", "Pd", "Pd", "Pd", "Ta", "Ta", "Ta", "Pd", "Pd", "Pd", "Pd", "Pd", "Pd", "Pd", "Pd", "Ta", "Ta", "Pd", "Pd", "Pd", "Pd", "Pd", "Pd", "Ta", "Ta", "Pd", "Pd", "Pd", "Pd", "Pd", "Pd", "Ta", "Ta", "Pd", "Pd", "Pd", "Pd"], "cartesian_positions_angstrom": [[8.012, 6.112, -14.777], [5.989, 4.165, -14.569], [8.014, 2.066, -14.541], [4.022, 2.107, -14.508], [2.028, 4.151, -14.491], [2.018, 8.054, -14.483], [4.029, 6.098, -14.445], [5.99, 8.079, -14.382], [0.093, 3.931, -12.852], [8.019, 0.234, -12.717], [3.898, 0.374, -12.648], [3.879, 3.832, -12.615], [6.541, 5.967, -12.59], [1.443, 6.15, -12.535], [1.962, 2.051, -12.383], [6.056, 2.573, -12.353], [4.006, 6.084, -11.555], [5.939, 0.173, -11.138], [7.982, 4.66, -10.496], [2.064, 6.038, -10.03], [1.411, 2.05, -9.99], [5.886, 5.951, -9.968], [6.867, 2.13, -9.956], [1.977, 4.013, -8.581], [1.946, 8.06, -8.62], [6.068, 8.034, -8.558], [6.09, 3.953, -8.483], [3.989, 0.046, -7.206], [3.999, 3.988, -7.148], [0.026, 8.004, -7.094], [0.048, 4.055, -7.041], [4.013, 6.041, -5.738], [4.01, 1.999, -5.693], [0.003, 6.039, -5.64], [0.004, 2.005, -5.675], [6.02, 2.007, -4.257], [6.02, 6.02, -4.257], [2.007, 2.007, -4.257], [2.007, 6.02, -4.257], [6.02, 4.013, -2.838], [6.02, 8.027, -2.838], [2.007, 4.013, -2.838], [2.007, 8.027, -2.838], [0.0, 0.0, -1.419], [0.0, 4.013, -1.419], [4.013, 0.0, -1.419], [4.013, 4.013, -1.419], [0.0, 2.007, 0.0], [0.0, 6.02, 0.0], [4.013, 2.007, 0.0], [4.013, 6.02, 0.0], [2.007, 6.02, 1.419], [2.007, 2.007, 1.419], [6.02, 6.02, 1.419], [6.02, 2.007, 1.419], [2.007, 8.027, 2.838], [2.007, 4.013, 2.838], [6.02, 8.027, 2.838], [6.02, 4.013, 2.838], [4.013, 4.013, 4.257], [4.013, 0.0, 4.257], [8.027, 4.013, 4.257], [8.027, 0.0, 4.257], [4.009, 6.015, 5.681], [4.009, 2.011, 5.681], [8.022, 6.018, 5.685], [8.022, 2.008, 5.684], [2.004, 6.009, 7.11], [2.004, 2.01, 7.11], [6.011, 2.011, 7.11], [6.011, 6.01, 7.11], [5.988, 8.023, 8.522], [2.027, 8.022, 8.522], [2.006, 4.009, 8.554], [6.007, 4.01, 8.554], [8.019, 8.014, 9.888], [8.019, 4.002, 9.974], [4.005, 4.001, 9.984], [4.007, 8.016, 9.987], [8.011, 1.946, 11.384], [8.012, 6.056, 11.384], [4.001, 2.001, 11.465], [4.0, 6.002, 11.464], [3.999, 4.003, 12.936], [4.005, 8.014, 12.952], [6.032, 5.966, 12.957], [1.967, 5.968, 12.957], [6.033, 2.034, 12.959], [1.965, 2.031, 12.958], [8.01, 8.015, 13.022], [-0.008, 4.002, 13.126], [2.016, 8.015, 14.868], [5.98, 8.014, 14.874], [4.002, 6.028, 14.907], [4.001, 1.976, 14.905], [6.038, 4.002, 14.936], [1.966, 4.001, 14.942], [8.016, 1.972, 14.935], [8.016, 6.032, 14.933], [8.018, 8.013, 16.846], [3.999, 8.017, 16.814], [8.016, 4.004, 16.788], [4.0, 4.001, 16.836], [2.005, 6.048, 16.828], [6.002, 6.039, 16.826], [2.007, 1.953, 16.829], [5.998, 1.965, 16.822], [6.0, 3.996, 18.746], [2.008, 3.998, 18.717], [6.009, 8.019, 18.699], [1.993, 8.014, 18.708], [8.011, 2.028, 18.73], [4.01, 2.008, 18.748], [8.015, 5.972, 18.74], [4.007, 5.993, 18.733], [4.049, 8.014, 20.642], [7.971, 8.04, 20.626], [4.021, 3.997, 20.67], [7.997, 3.988, 20.675], [6.003, 6.047, 20.645], [2.007, 6.005, 20.62], [6.02, 1.962, 20.684], [1.987, 1.993, 20.634]]}, "structure_relaxed_in_r2scan": {"lattice_angstrom": [[8.027, 0.0, 0.0], [0.0, 8.027, 0.0], [2.017, 1.934, 37.05]], "species": ["Ta", "Pd", "Pd", "Pd", "Pd", "Pd", "Ta", "Pd", "Ge", "Ge", "Ge", "Ge", "Pd", "Pd", "Pd", "Pd", "Pd", "Pd", "Pd", "Ge", "Ge", "Ge", "Ge", "Ge", "Ge", "Ge", "Ge", "Ge", "Ge", "Ge", "Ge", "Ge", "Ge", "Ge", "Ge", "Ge", "Ge", "Ge", "Ge", "Ge", "Ge", "Ge", "Ge", "Ge", "Ge", "Ge", "Ge", "Ge", "Ge", "Ge", "Ge", "Ge", "Ge", "Ge", "Ge", "Ge", "Ge", "Ge", "Ge", "Ge", "Ge", "Ge", "Ge", "Ge", "Ge", "Ge", "Ge", "Ge", "Ge", "Ge", "Ge", "Ge", "Ge", "Ge", "Ge", "Ge", "Ge", "Ge", "Ge", "Ge", "Ge", "Ge", "Ge", "Pd", "Pd", "Pd", "Pd", "Pd", "Pd", "Pd", "Ta", "Ta", "Ta", "Pd", "Pd", "Pd", "Pd", "Pd", "Pd", "Pd", "Pd", "Ta", "Ta", "Pd", "Pd", "Pd", "Pd", "Pd", "Pd", "Ta", "Ta", "Pd", "Pd", "Pd", "Pd", "Pd", "Pd", "Ta", "Ta", "Pd", "Pd", "Pd", "Pd"], "cartesian_positions_angstrom": [[7.989, 6.078, -14.75], [5.982, 4.13, -14.595], [7.966, 2.055, -14.503], [4.031, 2.076, -14.487], [1.994, 4.104, -14.513], [1.997, 8.039, -14.483], [4.019, 6.067, -14.443], [5.996, 8.03, -14.392], [0.103, 3.884, -12.811], [8.09, 0.229, -12.697], [3.879, 0.328, -12.651], [3.772, 3.873, -12.645], [6.519, 5.896, -12.59], [1.462, 6.073, -12.539], [1.992, 2.024, -12.401], [5.974, 2.766, -12.25], [4.006, 6.085, -11.541], [6.002, 0.192, -11.313], [7.925, 4.682, -10.472], [2.062, 6.017, -10.023], [1.388, 2.019, -10.007], [5.831, 6.006, -9.913], [6.848, 2.108, -9.948], [1.958, 3.979, -8.58], [1.944, 8.038, -8.618], [6.069, 8.07, -8.566], [6.127, 3.948, -8.477], [3.986, 0.068, -7.213], [4.006, 4.014, -7.165], [0.022, 8.01, -7.098], [0.058, 4.035, -7.011], [4.018, 6.057, -5.749], [4.013, 2.017, -5.7], [0.002, 6.04, -5.645], [0.004, 1.991, -5.661], [6.02, 2.007, -4.257], [6.02, 6.02, -4.257], [2.007, 2.007, -4.257], [2.007, 6.02, -4.257], [6.02, 4.013, -2.838], [6.02, 8.027, -2.838], [2.007, 4.013, -2.838], [2.007, 8.027, -2.838], [0.0, 0.0, -1.419], [0.0, 4.013, -1.419], [4.013, 0.0, -1.419], [4.013, 4.013, -1.419], [0.0, 2.007, 0.0], [0.0, 6.02, 0.0], [4.013, 2.007, 0.0], [4.013, 6.02, 0.0], [2.007, 6.02, 1.419], [2.007, 2.007, 1.419], [6.02, 6.02, 1.419], [6.02, 2.007, 1.419], [2.007, 8.027, 2.838], [2.007, 4.013, 2.838], [6.02, 8.027, 2.838], [6.02, 4.013, 2.838], [4.013, 4.013, 4.257], [4.013, 0.0, 4.257], [8.027, 4.013, 4.257], [8.027, 0.0, 4.257], [4.011, 6.009, 5.687], [4.01, 2.016, 5.687], [8.024, 6.011, 5.687], [8.024, 2.013, 5.687], [2.003, 5.997, 7.119], [2.003, 2.023, 7.118], [6.016, 2.022, 7.118], [6.017, 5.997, 7.119], [5.988, 8.022, 8.5], [2.026, 8.023, 8.499], [2.016, 4.009, 8.592], [6.001, 4.008, 8.59], [8.02, 8.019, 9.862], [8.021, 4.005, 10.01], [4.009, 4.004, 10.054], [4.006, 8.019, 9.94], [8.014, 1.925, 11.393], [8.017, 6.086, 11.393], [4.003, 1.944, 11.452], [4.004, 6.064, 11.45], [3.998, 4.003, 12.821], [4.003, 8.017, 13.051], [6.034, 5.996, 12.962], [1.971, 5.998, 12.962], [6.034, 2.01, 12.964], [1.97, 2.01, 12.963], [8.014, 8.017, 13.065], [-0.01, 4.002, 13.167], [2.027, 8.016, 14.889], [5.978, 8.014, 14.896], [4.003, 6.002, 14.916], [4.002, 2.004, 14.915], [6.041, 4.002, 14.92], [1.963, 4.002, 14.93], [8.015, 1.993, 14.952], [8.016, 6.012, 14.948], [8.02, 8.014, 16.853], [4.0, 8.017, 16.812], [8.011, 4.007, 16.807], [4.01, 4.0, 16.846], [2.001, 6.045, 16.821], [6.003, 6.034, 16.818], [2.005, 1.957, 16.82], [6.0, 1.968, 16.818], [5.996, 3.995, 18.73], [2.012, 3.996, 18.692], [6.006, 8.017, 18.714], [2.002, 8.015, 18.716], [8.015, 2.026, 18.717], [4.007, 2.01, 18.746], [8.015, 5.972, 18.724], [4.006, 5.991, 18.724], [4.064, 8.021, 20.635], [7.964, 8.041, 20.595], [4.02, 3.993, 20.655], [8.003, 3.98, 20.652], [5.999, 6.034, 20.63], [2.009, 6.002, 20.596], [6.027, 1.973, 20.671], [1.984, 2.009, 20.631]]}}, {"contact_face": "(001)", "contact_strains_percent": [3.0, 3.0], "area_angstrom2": 64.4, "formula": "Ge60Pd46Ta12", "electron_barrier_eV": 0.34, "hole_barrier_eV": 0.32, "interface_energy_J_per_m2": 0.14, "rough_electron_barriers_at_the_semiconductors_upper_and_lower_faces_from_the_field_in_its_middle_eV": [0.4, 0.28], "depth_of_the_deepest_atom_whose_bonding_differs_from_the_bulks_angstrom": 4.3, "k_mesh": [4, 4, 1], "largest_force_eV_per_angstrom": 0.023, "relaxation_settled": true, "thickest_mixed_layer_angstrom": 0.6, "contact_atoms": 58, "contact_atoms_over_3.6_angstrom_from_the_semiconductors": 32, "structure_from_the_learned_potential": {"lattice_angstrom": [[8.027, 0.0, 0.0], [0.0, 8.027, 0.0], [1.994, -2.134, 35.005]], "species": ["Ta", "Ta", "Ta", "Ta", "Pd", "Pd", "Pd", "Pd", "Pd", "Pd", "Pd", "Pd", "Pd", "Pd", "Pd", "Pd", "Ge", "Ge", "Ge", "Ge", "Pd", "Pd", "Ge", "Ge", "Ge", "Ge", "Ge", "Ge", "Ge", "Ge", "Ge", "Ge", "Ge", "Ge", "Ge", "Ge", "Ge", "Ge", "Ge", "Ge", "Ge", "Ge", "Ge", "Ge", "Ge", "Ge", "Ge", "Ge", "Ge", "Ge", "Ge", "Ge", "Ge", "Ge", "Ge", "Ge", "Ge", "Ge", "Ge", "Ge", "Ge", "Ge", "Ge", "Ge", "Ge", "Ge", "Ge", "Ge", "Ge", "Ge", "Ge", "Ge", "Ge", "Ge", "Ge", "Ge", "Ge", "Ge", "Pd", "Pd", "Pd", "Pd", "Pd", "Pd", "Pd", "Pd", "Pd", "Pd", "Pd", "Pd", "Ta", "Ta", "Ta", "Ta", "Pd", "Pd", "Pd", "Pd", "Pd", "Pd", "Pd", "Pd", "Pd", "Pd", "Pd", "Pd", "Ta", "Ta", "Ta", "Ta", "Pd", "Pd", "Pd", "Pd", "Pd", "Pd", "Pd", "Pd"], "cartesian_positions_angstrom": [[8.029, 0.112, -13.746], [4.014, 0.118, -13.746], [8.027, 4.146, -13.749], [4.016, 4.142, -13.749], [6.021, 2.127, -13.724], [2.011, 2.126, -13.724], [2.007, 6.117, -13.692], [6.024, 6.117, -13.693], [8.03, 2.156, -11.869], [6.025, 0.101, -11.878], [2.01, 0.101, -11.877], [4.017, 2.154, -11.865], [6.023, 4.101, -11.826], [2.01, 4.1, -11.826], [4.016, 6.113, -11.76], [8.029, 6.113, -11.756], [2.011, 6.059, -10.175], [6.021, 6.059, -10.176], [2.014, 2.013, -10.171], [6.027, 2.013, -10.171], [4.018, 0.372, -9.718], [8.03, 0.379, -9.717], [2.01, 4.012, -8.683], [6.022, 4.012, -8.683], [2.012, 7.784, -8.383], [6.027, 7.783, -8.383], [8.029, 4.021, -7.23], [4.016, 4.02, -7.229], [4.02, 0.02, -7.009], [8.033, 0.02, -7.009], [4.014, 5.967, -5.692], [4.014, 2.078, -5.691], [0.001, 5.967, -5.692], [0.001, 2.078, -5.691], [6.02, 2.007, -4.257], [6.02, 6.02, -4.257], [2.007, 2.007, -4.257], [2.007, 6.02, -4.257], [6.02, 4.013, -2.838], [6.02, 8.027, -2.838], [2.007, 4.013, -2.838], [2.007, 8.027, -2.838], [0.0, 0.0, -1.419], [0.0, 4.013, -1.419], [4.013, 0.0, -1.419], [4.013, 4.013, -1.419], [0.0, 2.007, 0.0], [0.0, 6.02, 0.0], [4.013, 2.007, 0.0], [4.013, 6.02, 0.0], [2.007, 6.02, 1.419], [2.007, 2.007, 1.419], [6.02, 6.02, 1.419], [6.02, 2.007, 1.419], [2.007, 8.027, 2.838], [2.007, 4.013, 2.838], [6.02, 8.027, 2.838], [6.02, 4.013, 2.838], [4.013, 4.013, 4.257], [4.013, 0.0, 4.257], [8.027, 4.013, 4.257], [8.027, 0.0, 4.257], [4.01, 6.02, 5.686], [4.01, 2.006, 5.686], [8.023, 6.02, 5.686], [8.023, 2.006, 5.686], [2.002, 2.0, 7.115], [6.015, 2.001, 7.116], [2.002, 6.014, 7.115], [6.015, 6.013, 7.116], [6.013, 8.02, 8.544], [2.0, 4.007, 8.544], [2.0, 8.02, 8.546], [6.013, 4.007, 8.547], [8.015, 8.022, 10.016], [4.001, 4.008, 10.016], [8.019, 4.008, 10.016], [4.005, 8.021, 10.016], [4.002, 2.001, 11.594], [8.019, 2.001, 11.594], [8.016, 6.014, 11.594], [4.005, 6.014, 11.594], [6.01, 4.004, 11.631], [1.997, 8.017, 11.632], [6.01, 8.02, 11.637], [1.997, 4.007, 11.638], [4.0, 8.02, 13.481], [8.017, 8.02, 13.481], [4.004, 4.006, 13.481], [8.013, 4.006, 13.481], [6.009, 6.016, 13.531], [1.996, 2.002, 13.531], [6.008, 2.007, 13.531], [1.995, 6.021, 13.532], [6.011, 4.007, 15.449], [6.011, 8.02, 15.448], [1.998, 4.007, 15.447], [1.998, 8.02, 15.449], [8.018, 6.013, 15.45], [8.017, 1.999, 15.451], [4.004, 6.013, 15.45], [4.004, 1.999, 15.451], [6.01, 6.011, 17.39], [6.01, 1.999, 17.39], [1.997, 6.011, 17.39], [1.996, 1.999, 17.39], [4.002, 8.02, 17.393], [4.002, 4.008, 17.391], [8.015, 8.02, 17.393], [8.015, 4.009, 17.391], [4.005, 6.005, 19.337], [4.005, 2.003, 19.329], [8.018, 6.005, 19.337], [8.018, 2.003, 19.329], [6.011, 8.016, 19.33], [6.011, 4.008, 19.335], [1.998, 8.016, 19.332], [1.998, 4.008, 19.334]]}, "structure_relaxed_in_r2scan": {"lattice_angstrom": [[8.027, 0.0, 0.0], [0.0, 8.027, 0.0], [1.998, -2.114, 35.006]], "species": ["Ta", "Ta", "Ta", "Ta", "Pd", "Pd", "Pd", "Pd", "Pd", "Pd", "Pd", "Pd", "Pd", "Pd", "Pd", "Pd", "Ge", "Ge", "Ge", "Ge", "Pd", "Pd", "Ge", "Ge", "Ge", "Ge", "Ge", "Ge", "Ge", "Ge", "Ge", "Ge", "Ge", "Ge", "Ge", "Ge", "Ge", "Ge", "Ge", "Ge", "Ge", "Ge", "Ge", "Ge", "Ge", "Ge", "Ge", "Ge", "Ge", "Ge", "Ge", "Ge", "Ge", "Ge", "Ge", "Ge", "Ge", "Ge", "Ge", "Ge", "Ge", "Ge", "Ge", "Ge", "Ge", "Ge", "Ge", "Ge", "Ge", "Ge", "Ge", "Ge", "Ge", "Ge", "Ge", "Ge", "Ge", "Ge", "Pd", "Pd", "Pd", "Pd", "Pd", "Pd", "Pd", "Pd", "Pd", "Pd", "Pd", "Pd", "Ta", "Ta", "Ta", "Ta", "Pd", "Pd", "Pd", "Pd", "Pd", "Pd", "Pd", "Pd", "Pd", "Pd", "Pd", "Pd", "Ta", "Ta", "Ta", "Ta", "Pd", "Pd", "Pd", "Pd", "Pd", "Pd", "Pd", "Pd"], "cartesian_positions_angstrom": [[8.028, 0.094, -13.736], [4.015, 0.094, -13.736], [8.028, 4.122, -13.755], [4.015, 4.122, -13.755], [6.021, 2.061, -13.711], [2.008, 2.061, -13.711], [2.008, 6.139, -13.676], [6.022, 6.139, -13.676], [8.028, 2.153, -11.84], [6.022, 0.078, -11.803], [2.008, 0.078, -11.803], [4.015, 2.153, -11.84], [6.022, 4.08, -11.91], [2.008, 4.08, -11.91], [4.015, 6.085, -11.716], [8.028, 6.085, -11.716], [2.008, 5.869, -10.166], [6.021, 5.869, -10.166], [2.008, 2.095, -10.187], [6.021, 2.095, -10.187], [4.014, 0.579, -9.565], [8.027, 0.58, -9.564], [2.007, 3.961, -8.577], [6.021, 3.961, -8.577], [2.007, 7.666, -8.518], [6.02, 7.666, -8.518], [8.027, 3.998, -7.163], [4.014, 3.998, -7.162], [4.013, 0.03, -7.057], [8.027, 0.03, -7.057], [4.013, 5.979, -5.701], [4.014, 2.052, -5.67], [0.0, 5.979, -5.701], [0.0, 2.052, -5.67], [6.02, 2.007, -4.257], [6.02, 6.02, -4.257], [2.007, 2.007, -4.257], [2.007, 6.02, -4.257], [6.02, 4.013, -2.838], [6.02, 8.027, -2.838], [2.007, 4.013, -2.838], [2.007, 8.027, -2.838], [0.0, 0.0, -1.419], [0.0, 4.013, -1.419], [4.013, 0.0, -1.419], [4.013, 4.013, -1.419], [0.0, 2.007, 0.0], [0.0, 6.02, 0.0], [4.013, 2.007, 0.0], [4.013, 6.02, 0.0], [2.007, 6.02, 1.419], [2.007, 2.007, 1.419], [6.02, 6.02, 1.419], [6.02, 2.007, 1.419], [2.007, 8.027, 2.838], [2.007, 4.013, 2.838], [6.02, 8.027, 2.838], [6.02, 4.013, 2.838], [4.013, 4.013, 4.257], [4.013, 0.0, 4.257], [8.027, 4.013, 4.257], [8.027, 0.0, 4.257], [4.012, 6.02, 5.689], [4.012, 2.006, 5.689], [8.025, 6.02, 5.689], [8.025, 2.006, 5.689], [2.004, 2.005, 7.118], [6.018, 2.005, 7.118], [2.005, 6.018, 7.118], [6.018, 6.018, 7.118], [6.016, 8.024, 8.544], [2.003, 4.011, 8.543], [2.002, 8.024, 8.543], [6.016, 4.011, 8.544], [8.022, 8.019, 10.006], [4.008, 4.006, 10.006], [8.023, 4.006, 10.006], [4.008, 8.019, 10.006], [4.007, 1.999, 11.545], [8.02, 1.999, 11.545], [8.02, 6.012, 11.545], [4.007, 6.012, 11.545], [6.014, 4.006, 11.639], [2.001, 8.019, 11.64], [6.014, 8.019, 11.639], [2.001, 4.006, 11.64], [4.007, 8.019, 13.464], [8.02, 8.019, 13.464], [4.007, 4.005, 13.464], [8.02, 4.005, 13.464], [6.013, 6.012, 13.526], [2.0, 1.999, 13.526], [6.013, 1.999, 13.526], [2.0, 6.012, 13.526], [6.013, 4.004, 15.427], [6.013, 8.02, 15.426], [2.0, 4.004, 15.427], [2.0, 8.02, 15.427], [8.02, 6.012, 15.423], [8.02, 1.998, 15.423], [4.006, 6.012, 15.423], [4.006, 1.998, 15.423], [6.013, 6.013, 17.381], [6.013, 2.0, 17.388], [1.999, 6.013, 17.381], [1.999, 2.0, 17.388], [4.006, 8.019, 17.398], [4.006, 4.002, 17.394], [8.019, 8.019, 17.398], [8.019, 4.002, 17.394], [4.006, 6.004, 19.339], [4.006, 2.003, 19.352], [8.019, 6.004, 19.339], [8.019, 2.003, 19.352], [6.012, 8.016, 19.345], [6.012, 4.013, 19.348], [1.999, 8.016, 19.345], [1.999, 4.013, 19.348]]}}, {"contact_face": "(001)", "contact_strains_percent": [3.0, 3.0], "area_angstrom2": 80.5, "formula": "Ge85Pd62Ta15", "electron_barrier_eV": 0.62, "hole_barrier_eV": 0.03, "interface_energy_J_per_m2": 0.35, "depth_of_the_deepest_atom_whose_bonding_differs_from_the_bulks_angstrom": 4.2, "k_mesh": [4, 4, 1], "largest_force_eV_per_angstrom": 0.044, "relaxation_settled": true, "thickest_mixed_layer_angstrom": 1.8, "contact_atoms": 77, "contact_atoms_over_3.6_angstrom_from_the_semiconductors": 47, "structure_from_the_learned_potential": {"lattice_angstrom": [[4.013, 8.027, 0.0], [-8.027, 4.013, 0.0], [-2.362, 4.384, 38.622]], "species": ["Pd", "Ta", "Pd", "Ta", "Ta", "Pd", "Ta", "Ta", "Pd", "Pd", "Pd", "Pd", "Pd", "Pd", "Pd", "Pd", "Pd", "Pd", "Pd", "Pd", "Ge", "Ge", "Ge", "Ge", "Ge", "Pd", "Pd", "Ge", "Ge", "Ge", "Ge", "Ge", "Ge", "Ge", "Ge", "Ge", "Ge", "Ge", "Ge", "Ge", "Ge", "Ge", "Ge", "Ge", "Ge", "Ge", "Ge", "Ge", "Ge", "Ge", "Ge", "Ge", "Ge", "Ge", "Ge", "Ge", "Ge", "Ge", "Ge", "Ge", "Ge", "Ge", "Ge", "Ge", "Ge", "Ge", "Ge", "Ge", "Ge", "Ge", "Ge", "Ge", "Ge", "Ge", "Ge", "Ge", "Ge", "Ge", "Ge", "Ge", "Ge", "Ge", "Ge", "Ge", "Ge", "Ge", "Ge", "Ge", "Ge", "Ge", "Ge", "Ge", "Ge", "Ge", "Ge", "Ge", "Ge", "Ge", "Ge", "Ge", "Ge", "Pd", "Ge", "Pd", "Pd", "Ge", "Pd", "Pd", "Ge", "Ge", "Ge", "Ge", "Pd", "Pd", "Pd", "Pd", "Pd", "Pd", "Pd", "Pd", "Pd", "Pd", "Pd", "Pd", "Pd", "Pd", "Pd", "Ta", "Ta", "Ta", "Ta", "Ta", "Pd", "Pd", "Pd", "Pd", "Pd", "Pd", "Pd", "Pd", "Pd", "Pd", "Pd", "Pd", "Pd", "Pd", "Pd", "Ta", "Ta", "Ta", "Ta", "Ta", "Pd", "Pd", "Pd", "Pd", "Pd", "Pd", "Pd", "Pd", "Pd", "Pd"], "cartesian_positions_angstrom": [[-3.726, 3.148, -13.878], [-0.147, 8.31, -13.893], [-2.954, 8.77, -13.83], [-6.531, 3.543, -13.83], [2.319, 5.105, -13.813], [-0.489, 5.502, -13.804], [-3.324, 5.919, -13.817], [-0.874, 2.706, -13.809], [2.782, 7.912, -13.78], [-6.16, 6.318, -13.775], [-2.567, 1.517, -12.095], [-1.268, 9.996, -12.022], [-1.71, 7.189, -12.017], [-4.882, 4.706, -11.951], [1.151, 6.688, -11.947], [-2.109, 4.284, -11.959], [-4.491, 7.494, -11.928], [0.716, 3.927, -11.863], [-4.058, 10.337, -11.868], [0.251, 1.216, -11.76], [-0.62, 5.697, -10.357], [-5.93, 6.128, -10.156], [-1.547, 1.848, -9.945], [-2.481, 9.956, -9.903], [2.494, 6.061, -9.872], [-0.086, 8.264, -9.791], [-3.179, 5.897, -9.814], [-6.031, 4.048, -8.659], [-1.936, 3.985, -8.702], [-2.262, 7.85, -8.62], [2.026, 4.023, -8.547], [2.102, 7.992, -8.406], [-3.991, 4.011, -7.24], [-0.086, 8.041, -7.162], [-0.009, 4.041, -7.147], [-7.919, 4.06, -7.038], [-4.082, 7.993, -7.006], [-0.008, 10.055, -5.729], [-4.017, 5.95, -5.68], [-4.002, 10.052, -5.655], [0.007, 2.063, -5.667], [-0.006, 6.04, -5.712], [2.007, 6.02, -4.257], [-2.007, 2.007, -4.257], [-2.007, 6.02, -4.257], [-2.007, 10.033, -4.257], [-6.02, 6.02, -4.257], [2.007, 8.027, -2.838], [-2.007, 4.013, -2.838], [-2.007, 8.027, -2.838], [-6.02, 4.013, -2.838], [-6.02, 8.027, -2.838], [-4.013, 8.027, -1.419], [0.0, 0.0, -1.419], [0.0, 4.013, -1.419], [0.0, 8.027, -1.419], [-4.013, 4.013, -1.419], [-4.013, 10.033, 0.0], [0.0, 2.007, 0.0], [0.0, 6.02, 0.0], [0.0, 10.033, 0.0], [-4.013, 6.02, 0.0], [-2.007, 6.02, 1.419], [-2.007, 10.033, 1.419], [-6.02, 6.02, 1.419], [2.007, 6.02, 1.419], [-2.007, 2.007, 1.419], [-2.007, 8.027, 2.838], [-6.02, 4.013, 2.838], [-6.02, 8.027, 2.838], [2.007, 8.027, 2.838], [-2.007, 4.013, 2.838], [0.0, 4.013, 4.257], [0.0, 8.027, 4.257], [-4.013, 4.013, 4.257], [-4.013, 8.027, 4.257], [0.0, 0.0, 4.257], [0.01, 6.021, 5.694], [0.007, 10.03, 5.689], [-4.016, 6.018, 5.689], [-4.04, 10.022, 5.672], [-0.01, 2.02, 5.68], [-2.033, 9.974, 7.072], [-6.036, 6.046, 7.1], [-2.0, 5.968, 7.118], [-2.0, 2.047, 7.137], [2.01, 6.036, 7.145], [-6.069, 3.98, 8.417], [-2.031, 7.966, 8.525], [2.094, 8.071, 8.554], [1.947, 4.024, 8.585], [-1.967, 4.023, 8.643], [0.027, 8.051, 9.859], [-4.114, 4.01, 9.864], [-4.037, 8.001, 9.971], [-7.924, 4.173, 10.018], [0.008, 3.901, 10.18], [-4.861, 5.929, 11.246], [-0.181, 10.028, 11.259], [-4.05, 10.067, 11.331], [0.373, 6.166, 11.349], [0.587, 1.924, 11.673], [-2.249, 2.55, 12.624], [-3.695, 7.723, 12.642], [-0.547, 4.243, 12.81], [-2.062, 9.88, 12.912], [2.19, 6.091, 12.947], [-3.501, 4.745, 13.045], [-1.538, 6.56, 13.061], [2.831, 8.479, 13.273], [-6.182, 4.532, 13.305], [-6.152, 7.635, 13.504], [-1.666, 8.288, 14.934], [0.334, 2.212, 14.956], [-4.885, 5.934, 15.111], [-5.213, 3.043, 15.088], [-2.468, 2.71, 15.128], [1.148, 7.903, 15.135], [-4.033, 11.453, 15.178], [-4.487, 8.712, 15.218], [0.704, 5.114, 15.242], [-2.072, 5.5, 15.253], [-3.704, 4.276, 17.0], [-6.119, 7.452, 17.0], [-0.495, 6.781, 17.005], [-2.791, 9.874, 16.985], [-1.238, 1.104, 16.97], [-0.863, 3.865, 17.041], [-3.252, 7.137, 17.055], [2.334, 6.313, 17.041], [-0.043, 9.486, 17.004], [-6.464, 4.71, 17.005], [-2.469, 2.674, 18.96], [-4.875, 5.903, 18.962], [0.742, 5.097, 18.951], [-1.666, 8.314, 18.99], [-4.059, 11.514, 18.943], [-2.065, 5.487, 18.953], [-4.478, 8.714, 18.954], [1.156, 7.914, 18.962], [-5.277, 3.093, 18.966], [0.344, 2.27, 18.975], [-0.861, 3.892, 20.893], [-3.272, 7.099, 20.899], [2.351, 6.301, 20.893], [-0.056, 9.51, 20.907], [-6.475, 4.686, 20.917], [-6.076, 7.507, 20.91], [-0.461, 6.704, 20.903], [-2.865, 9.918, 20.908], [-1.268, 1.079, 20.905], [-3.671, 4.294, 20.902], [0.332, 2.288, 22.832], [-2.06, 5.5, 22.837], [-4.458, 8.71, 22.836], [1.135, 7.892, 22.851], [-5.266, 3.08, 22.862], [0.732, 5.113, 22.833], [-1.654, 8.302, 22.849], [-4.085, 11.506, 22.848], [-2.471, 2.691, 22.833], [-4.853, 5.885, 22.859]]}, "structure_relaxed_in_r2scan": {"lattice_angstrom": [[4.013, 8.027, 0.0], [-8.027, 4.013, 0.0], [-2.348, 4.389, 38.569]], "species": ["Pd", "Ta", "Pd", "Ta", "Ta", "Pd", "Ta", "Ta", "Pd", "Pd", "Pd", "Pd", "Pd", "Pd", "Pd", "Pd", "Pd", "Pd", "Pd", "Pd", "Ge", "Ge", "Ge", "Ge", "Ge", "Pd", "Pd", "Ge", "Ge", "Ge", "Ge", "Ge", "Ge", "Ge", "Ge", "Ge", "Ge", "Ge", "Ge", "Ge", "Ge", "Ge", "Ge", "Ge", "Ge", "Ge", "Ge", "Ge", "Ge", "Ge", "Ge", "Ge", "Ge", "Ge", "Ge", "Ge", "Ge", "Ge", "Ge", "Ge", "Ge", "Ge", "Ge", "Ge", "Ge", "Ge", "Ge", "Ge", "Ge", "Ge", "Ge", "Ge", "Ge", "Ge", "Ge", "Ge", "Ge", "Ge", "Ge", "Ge", "Ge", "Ge", "Ge", "Ge", "Ge", "Ge", "Ge", "Ge", "Ge", "Ge", "Ge", "Ge", "Ge", "Ge", "Ge", "Ge", "Ge", "Ge", "Ge", "Ge", "Ge", "Pd", "Ge", "Pd", "Pd", "Ge", "Pd", "Pd", "Ge", "Ge", "Ge", "Ge", "Pd", "Pd", "Pd", "Pd", "Pd", "Pd", "Pd", "Pd", "Pd", "Pd", "Pd", "Pd", "Pd", "Pd", "Pd", "Ta", "Ta", "Ta", "Ta", "Ta", "Pd", "Pd", "Pd", "Pd", "Pd", "Pd", "Pd", "Pd", "Pd", "Pd", "Pd", "Pd", "Pd", "Pd", "Pd", "Ta", "Ta", "Ta", "Ta", "Ta", "Pd", "Pd", "Pd", "Pd", "Pd", "Pd", "Pd", "Pd", "Pd", "Pd"], "cartesian_positions_angstrom": [[-3.741, 3.171, -13.834], [-0.139, 8.317, -13.857], [-2.97, 8.752, -13.794], [-6.54, 3.519, -13.795], [2.313, 5.132, -13.783], [-0.508, 5.51, -13.779], [-3.334, 5.919, -13.791], [-0.906, 2.701, -13.795], [2.783, 7.914, -13.758], [-6.175, 6.318, -13.731], [-2.564, 1.521, -12.077], [-1.276, 9.981, -12.013], [-1.723, 7.192, -11.963], [-4.9, 4.716, -11.916], [1.121, 6.708, -11.934], [-2.127, 4.301, -11.939], [-4.502, 7.496, -11.888], [0.687, 3.927, -11.859], [-4.079, 10.336, -11.823], [0.221, 1.193, -11.74], [-0.584, 5.679, -10.355], [-5.973, 6.168, -10.19], [-1.608, 1.835, -9.907], [-2.464, 9.942, -9.894], [2.44, 6.036, -9.856], [-0.065, 8.289, -9.804], [-3.123, 5.874, -9.798], [-6.032, 4.054, -8.682], [-1.952, 3.963, -8.668], [-2.222, 7.854, -8.617], [2.015, 4.004, -8.528], [2.103, 7.963, -8.374], [-4.011, 4.024, -7.219], [-0.083, 8.041, -7.161], [-0.012, 4.037, -7.129], [-7.905, 4.065, -7.031], [-4.082, 7.959, -7.013], [-0.007, 10.05, -5.727], [-4.014, 5.945, -5.665], [-3.995, 10.034, -5.673], [0.001, 2.059, -5.659], [-0.006, 6.04, -5.707], [2.007, 6.02, -4.257], [-2.007, 2.007, -4.257], [-2.007, 6.02, -4.257], [-2.007, 10.033, -4.257], [-6.02, 6.02, -4.257], [2.007, 8.027, -2.838], [-2.007, 4.013, -2.838], [-2.007, 8.027, -2.838], [-6.02, 4.013, -2.838], [-6.02, 8.027, -2.838], [-4.013, 8.027, -1.419], [0.0, 0.0, -1.419], [0.0, 4.013, -1.419], [0.0, 8.027, -1.419], [-4.013, 4.013, -1.419], [-4.013, 10.033, 0.0], [0.0, 2.007, 0.0], [0.0, 6.02, 0.0], [0.0, 10.033, 0.0], [-4.013, 6.02, 0.0], [-2.007, 6.02, 1.419], [-2.007, 10.033, 1.419], [-6.02, 6.02, 1.419], [2.007, 6.02, 1.419], [-2.007, 2.007, 1.419], [-2.007, 8.027, 2.838], [-6.02, 4.013, 2.838], [-6.02, 8.027, 2.838], [2.007, 8.027, 2.838], [-2.007, 4.013, 2.838], [0.0, 4.013, 4.257], [0.0, 8.027, 4.257], [-4.013, 4.013, 4.257], [-4.013, 8.027, 4.257], [0.0, 0.0, 4.257], [0.015, 6.019, 5.691], [0.002, 10.03, 5.692], [-4.012, 6.019, 5.682], [-4.036, 10.022, 5.675], [-0.016, 2.021, 5.678], [-2.036, 9.983, 7.08], [-6.034, 6.05, 7.086], [-1.997, 5.971, 7.102], [-2.008, 2.048, 7.135], [2.014, 6.025, 7.146], [-6.066, 4.004, 8.413], [-2.033, 7.956, 8.512], [2.09, 8.065, 8.542], [1.932, 4.013, 8.589], [-1.969, 4.032, 8.627], [0.02, 8.043, 9.845], [-4.116, 4.028, 9.865], [-4.034, 7.982, 9.968], [-7.93, 4.156, 9.997], [-0.011, 3.869, 10.16], [-4.87, 5.92, 11.302], [-0.165, 10.031, 11.226], [-4.036, 10.065, 11.308], [0.424, 6.128, 11.293], [0.551, 1.889, 11.68], [-2.238, 2.516, 12.636], [-3.664, 7.716, 12.618], [-0.532, 4.252, 12.763], [-1.999, 9.845, 12.895], [2.204, 6.067, 12.928], [-3.464, 4.706, 13.042], [-1.522, 6.545, 13.044], [2.831, 8.433, 13.23], [-6.236, 4.547, 13.332], [-6.13, 7.629, 13.527], [-1.66, 8.276, 14.915], [0.346, 2.245, 15.008], [-4.876, 5.924, 15.094], [-5.216, 3.022, 15.036], [-2.441, 2.718, 15.127], [1.187, 7.904, 15.132], [-4.045, 11.47, 15.179], [-4.498, 8.72, 15.209], [0.694, 5.112, 15.219], [-2.092, 5.504, 15.242], [-3.726, 4.263, 16.984], [-6.112, 7.452, 17.003], [-0.483, 6.802, 16.981], [-2.792, 9.871, 16.966], [-1.225, 1.129, 16.982], [-0.869, 3.894, 17.04], [-3.261, 7.142, 17.026], [2.334, 6.311, 17.033], [-0.046, 9.512, 16.964], [-6.455, 4.696, 17.004], [-2.474, 2.69, 18.951], [-4.866, 5.905, 18.956], [0.736, 5.106, 18.935], [-1.665, 8.319, 18.972], [-4.056, 11.52, 18.937], [-2.07, 5.505, 18.928], [-4.475, 8.719, 18.941], [1.157, 7.926, 18.945], [-5.281, 3.091, 18.963], [0.346, 2.279, 18.968], [-0.863, 3.901, 20.877], [-3.268, 7.109, 20.89], [2.349, 6.303, 20.878], [-0.056, 9.511, 20.894], [-6.474, 4.694, 20.902], [-6.074, 7.516, 20.896], [-0.46, 6.711, 20.882], [-2.859, 9.916, 20.895], [-1.262, 1.081, 20.889], [-3.666, 4.294, 20.891], [0.332, 2.294, 22.822], [-2.059, 5.507, 22.822], [-4.461, 8.712, 22.822], [1.134, 7.897, 22.84], [-5.263, 3.089, 22.843], [0.729, 5.117, 22.815], [-1.649, 8.306, 22.84], [-4.083, 11.51, 22.83], [-2.463, 2.687, 22.812], [-4.863, 5.898, 22.839]]}}, {"contact_face": "(110)", "contact_strains_percent": [0.2, -2.8], "area_angstrom2": 64.4, "formula": "Ge63Pd44Ta12", "electron_barrier_eV": 0.66, "hole_barrier_eV": -0.01, "interface_energy_J_per_m2": 0.57, "rough_electron_barriers_at_the_semiconductors_upper_and_lower_faces_from_the_field_in_its_middle_eV": [0.78, 0.54], "depth_of_the_deepest_atom_whose_bonding_differs_from_the_bulks_angstrom": 4.4, "k_mesh": [4, 4, 1], "largest_force_eV_per_angstrom": 0.103, "relaxation_settled": true, "thickest_mixed_layer_angstrom": 2.9, "contact_atoms": 56, "contact_atoms_over_3.6_angstrom_from_the_semiconductors": 27, "structure_from_the_learned_potential": {"lattice_angstrom": [[-8.027, 0.0, 0.0], [-4.013, -8.027, 0.0], [0.613, -1.823, 34.957]], "species": ["Pd", "Pd", "Pd", "Pd", "Pd", "Pd", "Ta", "Ta", "Ta", "Pd", "Pd", "Pd", "Ge", "Pd", "Pd", "Pd", "Pd", "Pd", "Ge", "Ge", "Pd", "Pd", "Ge", "Ge", "Ge", "Ge", "Pd", "Ge", "Ge", "Ge", "Ge", "Ge", "Ge", "Ge", "Ge", "Ge", "Ge", "Ge", "Ge", "Ge", "Ge", "Ge", "Ge", "Ge", "Ge", "Ge", "Ge", "Ge", "Ge", "Ge", "Ge", "Ge", "Ge", "Ge", "Ge", "Ge", "Ge", "Ge", "Ge", "Ge", "Ge", "Ge", "Ge", "Ge", "Ge", "Ge", "Ge", "Ge", "Ge", "Ge", "Ge", "Ge", "Ge", "Ge", "Ge", "Ge", "Ge", "Ge", "Ge", "Ge", "Ge", "Pd", "Pd", "Pd", "Pd", "Pd", "Pd", "Ge", "Ge", "Pd", "Pd", "Pd", "Ta", "Ta", "Ta", "Pd", "Pd", "Pd", "Pd", "Pd", "Pd", "Ta", "Ta", "Ta", "Pd", "Pd", "Pd", "Pd", "Pd", "Pd", "Pd", "Pd", "Pd", "Ta", "Ta", "Ta", "Pd", "Pd", "Pd"], "cartesian_positions_angstrom": [[-2.603, -1.507, -13.89], [-10.688, -6.856, -13.882], [-6.638, -4.182, -13.908], [-2.594, -4.18, -13.902], [-6.638, -1.5, -13.912], [-6.61, -6.865, -13.865], [-4.703, -0.113, -12.628], [-8.577, -2.815, -12.578], [-4.615, -5.515, -12.646], [-8.615, -5.544, -12.509], [-4.62, -2.879, -12.476], [-0.638, -0.194, -12.342], [-2.88, -1.473, -11.287], [-10.554, -6.866, -10.96], [-2.449, -4.094, -11.109], [-6.702, -4.196, -11.103], [-6.665, -6.961, -10.9], [-6.538, -1.487, -11.131], [-8.624, -5.639, -9.893], [-4.5, -5.592, -10.038], [-9.059, -1.958, -9.82], [-4.418, -2.967, -9.522], [-6.051, -0.159, -8.792], [-6.797, -2.745, -8.98], [-1.989, 0.12, -8.592], [-1.975, -3.875, -8.501], [-6.158, -5.125, -8.364], [-4.049, -0.051, -7.231], [-8.039, -3.952, -6.991], [-4.127, -4.056, -7.167], [-7.978, 0.017, -7.182], [-4.001, -6.034, -5.695], [-8.024, -6.082, -5.713], [-8.024, -1.926, -5.645], [-4.034, -2.021, -5.722], [-6.02, -2.007, -4.257], [-2.007, -2.007, -4.257], [-6.02, -6.02, -4.257], [-10.033, -6.02, -4.257], [-6.02, 0.0, -2.838], [-2.007, 0.0, -2.838], [-6.02, -4.013, -2.838], [-10.033, -4.013, -2.838], [-4.013, -4.013, -1.419], [-8.027, -4.013, -1.419], [0.0, 0.0, -1.419], [-4.013, 0.0, -1.419], [-4.013, -2.007, 0.0], [-8.027, -2.007, 0.0], [-4.013, -6.02, 0.0], [-8.027, -6.02, 0.0], [-10.033, -6.02, 1.419], [-6.02, -6.02, 1.419], [-6.02, -2.007, 1.419], [-2.007, -2.007, 1.419], [-10.033, -4.013, 2.838], [-6.02, -4.013, 2.838], [-6.02, 0.0, 2.838], [-2.007, 0.0, 2.838], [-8.027, -8.027, 4.257], [-4.013, -8.027, 4.257], [-4.013, -4.013, 4.257], [-8.027, -4.013, 4.257], [-8.03, -6.023, 5.69], [-4.016, -6.018, 5.688], [-4.018, -2.007, 5.694], [-8.031, -2.007, 5.673], [-1.996, -2.013, 7.114], [-6.043, -2.012, 7.114], [-6.022, -6.023, 7.123], [-10.039, -6.023, 7.124], [-9.99, -4.015, 8.551], [-1.96, -0.009, 8.544], [-6.078, -4.014, 8.548], [-6.076, -0.009, 8.546], [-8.033, -8.006, 9.905], [-4.023, -4.028, 9.909], [-8.034, -4.211, 10.083], [-4.02, -7.858, 10.083], [-8.025, -2.02, 11.351], [-4.01, -2.001, 11.398], [-8.029, -6.262, 11.556], [-4.016, -5.798, 11.532], [-5.957, -3.4, 12.597], [-5.954, -0.568, 12.591], [-2.063, -3.396, 12.592], [-2.068, -0.566, 12.588], [-6.015, -5.995, 12.925], [-10.04, -5.993, 12.923], [-4.012, -7.32, 13.992], [-8.027, -4.693, 13.988], [-4.013, -1.993, 14.019], [-8.023, -1.99, 14.065], [-4.01, -4.576, 14.253], [-8.025, -7.436, 14.241], [-1.972, -3.327, 15.46], [-6.052, -3.327, 15.462], [-6.051, -0.658, 15.46], [-1.974, -0.659, 15.457], [-6.02, -6.007, 15.507], [-10.03, -6.006, 15.506], [-8.025, -4.656, 16.839], [-4.012, -1.996, 16.834], [-4.011, -7.354, 16.836], [-4.01, -4.664, 16.91], [-8.027, -1.992, 16.905], [-8.024, -7.352, 16.902], [-2.008, -3.331, 18.265], [-6.013, -0.661, 18.268], [-6.023, -6.005, 18.276], [-10.026, -6.008, 18.278], [-6.015, -3.33, 18.264], [-2.014, -0.66, 18.269], [-8.022, -7.349, 19.684], [-4.006, -4.675, 19.718], [-8.033, -1.997, 19.704], [-4.013, -7.346, 19.609], [-8.028, -4.666, 19.645], [-4.005, -1.994, 19.657]]}, "structure_relaxed_in_r2scan": {"lattice_angstrom": [[-8.027, 0.0, 0.0], [-4.013, -8.027, 0.0], [0.613, -1.83, 34.941]], "species": ["Pd", "Pd", "Pd", "Pd", "Pd", "Pd", "Ta", "Ta", "Ta", "Pd", "Pd", "Pd", "Ge", "Pd", "Pd", "Pd", "Pd", "Pd", "Ge", "Ge", "Pd", "Pd", "Ge", "Ge", "Ge", "Ge", "Pd", "Ge", "Ge", "Ge", "Ge", "Ge", "Ge", "Ge", "Ge", "Ge", "Ge", "Ge", "Ge", "Ge", "Ge", "Ge", "Ge", "Ge", "Ge", "Ge", "Ge", "Ge", "Ge", "Ge", "Ge", "Ge", "Ge", "Ge", "Ge", "Ge", "Ge", "Ge", "Ge", "Ge", "Ge", "Ge", "Ge", "Ge", "Ge", "Ge", "Ge", "Ge", "Ge", "Ge", "Ge", "Ge", "Ge", "Ge", "Ge", "Ge", "Ge", "Ge", "Ge", "Ge", "Ge", "Pd", "Pd", "Pd", "Pd", "Pd", "Pd", "Ge", "Ge", "Pd", "Pd", "Pd", "Ta", "Ta", "Ta", "Pd", "Pd", "Pd", "Pd", "Pd", "Pd", "Ta", "Ta", "Ta", "Pd", "Pd", "Pd", "Pd", "Pd", "Pd", "Pd", "Pd", "Pd", "Ta", "Ta", "Ta", "Pd", "Pd", "Pd"], "cartesian_positions_angstrom": [[-2.608, -1.498, -13.846], [-10.684, -6.854, -13.873], [-6.643, -4.177, -13.907], [-2.59, -4.177, -13.89], [-6.64, -1.501, -13.892], [-6.617, -6.86, -13.846], [-4.729, -0.111, -12.555], [-8.589, -2.815, -12.555], [-4.63, -5.506, -12.628], [-8.619, -5.533, -12.504], [-4.615, -2.885, -12.477], [-0.631, -0.191, -12.347], [-2.9, -1.468, -11.212], [-10.588, -6.821, -10.976], [-2.45, -4.081, -11.064], [-6.738, -4.176, -11.073], [-6.661, -6.961, -10.912], [-6.525, -1.465, -11.087], [-8.602, -5.68, -9.879], [-4.554, -5.563, -10.03], [-9.022, -2.017, -9.812], [-4.418, -2.922, -9.503], [-6.013, -0.156, -8.824], [-6.777, -2.781, -8.938], [-1.964, 0.087, -8.638], [-1.97, -3.907, -8.485], [-6.126, -5.138, -8.293], [-4.028, -0.05, -7.246], [-8.037, -3.972, -6.978], [-4.094, -4.045, -7.176], [-7.946, -0.009, -7.196], [-4.003, -6.044, -5.712], [-8.022, -6.105, -5.704], [-8.027, -1.934, -5.646], [-4.032, -2.013, -5.727], [-6.02, -2.007, -4.257], [-2.007, -2.007, -4.257], [-6.02, -6.02, -4.257], [-10.033, -6.02, -4.257], [-6.02, 0.0, -2.838], [-2.007, 0.0, -2.838], [-6.02, -4.013, -2.838], [-10.033, -4.013, -2.838], [-4.013, -4.013, -1.419], [-8.027, -4.013, -1.419], [0.0, 0.0, -1.419], [-4.013, 0.0, -1.419], [-4.013, -2.007, 0.0], [-8.027, -2.007, 0.0], [-4.013, -6.02, 0.0], [-8.027, -6.02, 0.0], [-10.033, -6.02, 1.419], [-6.02, -6.02, 1.419], [-6.02, -2.007, 1.419], [-2.007, -2.007, 1.419], [-10.033, -4.013, 2.838], [-6.02, -4.013, 2.838], [-6.02, 0.0, 2.838], [-2.007, 0.0, 2.838], [-8.027, -8.027, 4.257], [-4.013, -8.027, 4.257], [-4.013, -4.013, 4.257], [-8.027, -4.013, 4.257], [-8.028, -6.024, 5.675], [-4.016, -6.018, 5.674], [-4.015, -2.008, 5.694], [-8.029, -2.008, 5.667], [-1.992, -2.007, 7.108], [-6.042, -2.015, 7.107], [-6.021, -6.024, 7.099], [-10.037, -6.023, 7.097], [-9.973, -4.017, 8.528], [-1.938, -0.002, 8.533], [-6.095, -4.02, 8.534], [-6.087, -0.006, 8.525], [-8.029, -8.025, 9.855], [-4.021, -4.025, 9.86], [-8.037, -4.225, 10.081], [-4.011, -7.84, 10.08], [-8.025, -2.02, 11.373], [-4.011, -2.005, 11.432], [-8.036, -6.323, 11.56], [-4.003, -5.75, 11.546], [-5.943, -3.362, 12.642], [-5.934, -0.585, 12.613], [-2.075, -3.372, 12.621], [-2.08, -0.595, 12.628], [-6.02, -5.992, 12.879], [-10.032, -5.991, 12.912], [-4.013, -7.331, 14.029], [-8.022, -4.676, 14.026], [-4.007, -1.989, 14.092], [-8.024, -1.989, 14.047], [-4.017, -4.58, 14.214], [-8.015, -7.429, 14.213], [-1.977, -3.327, 15.493], [-6.045, -3.323, 15.501], [-6.045, -0.654, 15.487], [-1.977, -0.657, 15.499], [-6.015, -6.003, 15.501], [-10.03, -6.004, 15.507], [-8.023, -4.661, 16.853], [-4.011, -1.989, 16.862], [-4.007, -7.342, 16.848], [-4.006, -4.666, 16.925], [-8.025, -1.988, 16.929], [-8.025, -7.342, 16.917], [-2.003, -3.328, 18.29], [-6.012, -0.659, 18.274], [-6.024, -6.002, 18.265], [-10.024, -6.005, 18.269], [-6.017, -3.328, 18.28], [-2.008, -0.656, 18.285], [-8.022, -7.36, 19.689], [-4.012, -4.666, 19.712], [-8.032, -1.996, 19.726], [-4.009, -7.34, 19.604], [-8.028, -4.668, 19.643], [-4.006, -1.996, 19.674]]}}], "notes_on_the_results": {"notes": ["the chemical potentials given are in the middle of the range that the two crystals allow; the search could add or remove atoms at those, as if from a reservoir, and the interface energy includes what that gained; had the two crystals been their only source, with pure elements left over, the same cells would give about 0.8 J/m², or less if those elements reacted in turn", "at electron barriers under 0.28 eV the Fermi level is inside r²SCAN's own conduction band, whose electrons may hold the barrier up", "at hole barriers under 0.02 eV the Fermi level is inside r²SCAN's own valence band, whose holes may hold the barrier up", "in 3 of its 4 cells the two crystals have mixed, so the interface isn't abrupt: the barrier there is that of the mixed layer found, and not of the contact's own crystal and face, and the interface energy includes the heat of that reaction, as far as this thin cell and short search let it go"]}, "run_times": ["structure search with the learned potential PET-MAD, 4 runs (118 to 162 atoms): 572 to 909 s each on 16 vCPUs (AMD EPYC).", "r²SCAN relaxation in our DFT code, 4 runs (118 to 162 atoms): 113 to 210 s each on 16 vCPUs (AMD EPYC, Intel Xeon).", "r²SCAN single point in our DFT code (123 atoms): 594 s on 16 vCPUs (AMD EPYC).", "r²SCAN single point in our DFT code, 2 runs (118 to 119 atoms): 202 to 246 s each on 16 vCPUs (Intel Xeon).", "r²SCAN single point in our DFT code (162 atoms): 229 s on 60 vCPUs (AMD EPYC)."]}